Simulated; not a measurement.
{"formula": "W2Mo13", "space_group": "P-1", "property": "electric field gradients and quadrupole couplings", "method": {"name": "r²SCAN", "program": "dft", "known_error": "In our tests on 74 crystals, 83 quadrupole couplings of various elements lay typically 10% from the measured ones, and within 25% four times in five, though small ones can be far off."}, "notes": ["Spin–orbit coupling is left out, which can move the gradients at and beside W. In our tests it moved some heavy elements' by next to nothing, and Bi's in Bi₂Se₃ by over half."], "caution": "Some of these results are doubtful; see the notes after them.", "values": {"sites": null}, "structure": {"cell": {"a": 5.227, "b": 7.056, "c": 7.048, "alpha": 66.42, "beta": 82.25, "gamma": 82.32}, "sites": [["W", "2i", 0.1332, 0.4666, 0.8004], ["Mo", "1a", 0, 0, 0], ["Mo", "2i", 0.067, 0.7336, 0.3999], ["Mo", "2i", 0.1992, 0.1996, 0.2005], ["Mo", "2i", 0.2672, 0.9329, 0.6], ["Mo", "2i", 0.3339, 0.6667, 1.0003], ["Mo", "2i", 0.3993, 0.4, 0.4003], ["Mo", "2i", 0.4658, 0.1331, 0.8002]], "relaxed_in": "r²SCAN", "starting_structure": "a guess, made by putting other elements into another crystal's structure, and relaxing or resizing it with learned potentials"}, "ground_state": {"method": "r²SCAN", "program": "dft", "energy_above_hull_meV_per_atom": 4, "magnetic_order": "none"}, "notes_on_the_results": {"notes": ["The gradients are for atoms at rest. Vzz is the tensor's principal value of largest size, in 10²¹ V/m², and η its asymmetry. C_Q is the size of eQVzz/h, for ⁹⁵Mo, which has spin 5/2 and Q = −22 mb (Stone, IAEA, INDC(NDS)-0833, 2021). A site's number counts its element's sites in the structure's order. None is given as a value, since a gradient at Mo didn't settle.", "The gradient at Mo1 didn't settle, since its Vzz of about +0.34 changes by 0.19 on a coarser mesh of k-points.", "The gradient at Mo2 didn't settle, since its Vzz of about +0.69 changes by 0.19 on a coarser mesh of k-points.", "The gradient at Mo3 didn't settle, since its Vzz of about +0.63 changes by 0.19 on a coarser mesh of k-points.", "The gradient at Mo4 didn't settle, since its Vzz of about −0.28 changes by 0.18 on a coarser mesh of k-points.", "At Mo5, Vzz = −0.66 at 30° to its shortest bond (to W) and η = 0.86, so ⁹⁵Mo has C_Q = 0.351 MHz and its highest NQR line at 0.095 MHz. A coarser mesh of k-points changes it by 24%.", "The gradient at Mo6 didn't settle, since its Vzz of about −0.70 changes by 0.17 on a coarser mesh of k-points.", "The gradient at Mo7 didn't settle, since its Vzz of about −0.59 changes by 0.17 on a coarser mesh of k-points.", "By Löwdin's projections, Mo5's d orbitals hold 5.25 electrons, and dxy + dx²−y² − (dxz + dyz)/2 − dz² is −0.01, with z along the axis of Vzz. These counts move charge from anions to cations, so they compare only between sites with like neighbours, and to about 0.03 electron. A positive imbalance makes Vzz more positive, but uneven p orbitals, which aren't counted, often outweigh it.", "Vzz at other sites: W +0.34. Vzz at W is unsure, since it changes much with the k-points.", "At another element's site that isn't called unsure, a coarser mesh of k-points may change the gradient by up to a quarter, or by 0.04 × 10²¹ V/m² where it is small."]}, "run_times": {"this_property": ["r²SCAN single point with electric field gradients, 2 runs (15 atoms): 27 s (420 k-points) and 47 s (840 k-points) on 16 vCPUs (AMD EPYC).", "r²SCAN single point (15 atoms, 420 k-points): 41 s on 16 vCPUs (AMD EPYC).", "Together these used 31 vCPU-minutes."]}}